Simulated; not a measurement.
{"series": "Core levels of the products of the adsorption of H2O on bare HfO₂", "what_changes": "its form and face", "about": "These values are gathered from the members' own records, and the series may have further members that aren't given here. A pair of members is compared in the methods that have both. The methods disagree on it if two put it in opposite orders, each by more than any stated margin, and it's otherwise too close to tell if one is within that margin. Signs are counted likewise. A percentage is null where the mean size is within the margin. Agreement between methods doesn't show that they're right.", "quantities": [{"quantity": "O 1s binding energy from the clean face's vacuum level, in eV", "methods_and_checks": ["Plane-wave PAW DFT in VASP 6.6.1, as the difference of total energies with and without a core hole, corrected on a surface for the hole's periodic images. Each functional takes the same structure, which r²SCAN+rVV10 in our DFT code relaxed, mostly from a learned potential's proposal. Each element's binding energies are tied to one measured line, so the functionals' agreement on their size shows little, and it's their changes between members that test them. The runs have a frozen core, and on our test molecules r²SCAN's 2p shifts of Al, Si, P and S were on average 6 to 7% larger than all-electron PySCF's, by up to 0.6 eV, and some metals' were off by as large a share or more. A small shift whose initial- and final-state parts nearly cancel can be off by a larger one. A member with unlike atoms of an element gives the sort that its note names. Unless the quantity names an element, that atom can be of another element from one member to the next, as the one that binds comes first. Outside metals each face has its own zero, its vacuum level, so a change of binding energy between faces includes that of their potentials, and spectra wouldn't show it as it stands. Members can differ in their site and coverage, and their own records have the known errors."], "members": [{"member": "bare monoclinic HfO₂(-111)", "note": "1s of O in OH, bonded to H, and to Hf of the surface; its sort is unchecked against measurements", "r²SCAN": 536.11, "HSE06": 536.07, "PBEsol": 536.19}, {"member": "bare monoclinic HfO₂(001)", "note": "1s of O in OH, bonded to H, and to 2 Hf of the surface; its sort is unchecked against measurements", "r²SCAN": 537.33, "HSE06": 537.33, "PBEsol": 537.36}, {"member": "bare amorphous HfO₂", "note": "1s of O in OH, bonded to H, and to Hf of the surface; its sort is unchecked against measurements", "r²SCAN": 536.76, "HSE06": 536.73, "PBEsol": 536.82}], "agreement": {"margin": 0.1, "all methods": {"on_each_member's_sign": {"agree": 3, "disagree": 0}, "on_each_pair's_order": {"agree": 3, "disagree": 0}}, "HSE06 against r²SCAN": {"on_each_member's_sign": {"agree": 3, "disagree": 0}, "on_each_pair's_order": {"agree": 3, "disagree": 0}, "mean_difference": -0.0233, "mean_absolute_difference_as_percent_of_the_mean_size": 0.0, "mean_absolute_difference_in_changes_between_members_as_percent_of_their_mean_size": 3.3}, "PBEsol against r²SCAN": {"on_each_member's_sign": {"agree": 3, "disagree": 0}, "on_each_pair's_order": {"agree": 3, "disagree": 0}, "mean_difference": 0.0567, "mean_absolute_difference_as_percent_of_the_mean_size": 0.0, "mean_absolute_difference_in_changes_between_members_as_percent_of_their_mean_size": 4.1}}}, {"quantity": "shift from free H2O's O bonded to 2 H, in eV", "methods_and_checks": ["Plane-wave PAW DFT in VASP 6.6.1, as the difference of total energies with and without a core hole, corrected on a surface for the hole's periodic images. Each functional takes the same structure, which r²SCAN+rVV10 in our DFT code relaxed, mostly from a learned potential's proposal. Each element's binding energies are tied to one measured line, so the functionals' agreement on their size shows little, and it's their changes between members that test them. The runs have a frozen core, and on our test molecules r²SCAN's 2p shifts of Al, Si, P and S were on average 6 to 7% larger than all-electron PySCF's, by up to 0.6 eV, and some metals' were off by as large a share or more. A small shift whose initial- and final-state parts nearly cancel can be off by a larger one. A member with unlike atoms of an element gives the sort that its note names. Unless the quantity names an element, that atom can be of another element from one member to the next, as the one that binds comes first. Outside metals each face has its own zero, its vacuum level, so a change of binding energy between faces includes that of their potentials, and spectra wouldn't show it as it stands. Members can differ in their site and coverage, and their own records have the known errors."], "members": [{"member": "bare monoclinic HfO₂(-111)", "note": "1s of O in OH, bonded to H, and to Hf of the surface; counted from free H2O's O bonded to 2 H; its sort is unchecked against measurements", "r²SCAN": -3.79, "HSE06": -3.83, "PBEsol": -3.71}, {"member": "bare monoclinic HfO₂(001)", "note": "1s of O in OH, bonded to H, and to 2 Hf of the surface; counted from free H2O's O bonded to 2 H; its sort is unchecked against measurements", "r²SCAN": -2.57, "HSE06": -2.57, "PBEsol": -2.54}, {"member": "bare amorphous HfO₂", "note": "1s of O in OH, bonded to H, and to Hf of the surface; counted from free H2O's O bonded to 2 H; its sort is unchecked against measurements", "r²SCAN": -3.14, "HSE06": -3.17, "PBEsol": -3.08}], "agreement": {"margin": 0.1, "all methods": {"on_each_member's_sign": {"agree": 3, "disagree": 0}, "on_each_pair's_order": {"agree": 3, "disagree": 0}}, "HSE06 against r²SCAN": {"on_each_member's_sign": {"agree": 3, "disagree": 0}, "on_each_pair's_order": {"agree": 3, "disagree": 0}, "mean_difference": -0.0233, "mean_absolute_difference_as_percent_of_the_mean_size": 0.7, "mean_absolute_difference_in_changes_between_members_as_percent_of_their_mean_size": 3.3}, "PBEsol against r²SCAN": {"on_each_member's_sign": {"agree": 3, "disagree": 0}, "on_each_pair's_order": {"agree": 3, "disagree": 0}, "mean_difference": 0.0567, "mean_absolute_difference_as_percent_of_the_mean_size": 1.8, "mean_absolute_difference_in_changes_between_members_as_percent_of_their_mean_size": 4.1}}}, {"quantity": "shift from the substrate's own line, of a surface atom that the species has changed, in eV", "methods_and_checks": ["Plane-wave PAW DFT in VASP 6.6.1, as the difference of total energies with and without a core hole, corrected on a surface for the hole's periodic images. Each functional takes the same structure, which r²SCAN+rVV10 in our DFT code relaxed, mostly from a learned potential's proposal. Each element's binding energies are tied to one measured line, so the functionals' agreement on their size shows little, and it's their changes between members that test them. The runs have a frozen core, and on our test molecules r²SCAN's 2p shifts of Al, Si, P and S were on average 6 to 7% larger than all-electron PySCF's, by up to 0.6 eV, and some metals' were off by as large a share or more. A small shift whose initial- and final-state parts nearly cancel can be off by a larger one. A member with unlike atoms of an element gives the sort that its note names. Unless the quantity names an element, that atom can be of another element from one member to the next, as the one that binds comes first. Outside metals each face has its own zero, its vacuum level, so a change of binding energy between faces includes that of their potentials, and spectra wouldn't show it as it stands. Members can differ in their site and coverage, and their own records have the known errors."], "members": [{"member": "bare monoclinic HfO₂(-111)", "note": "4f7/2 of surface Hf bonded to 6 O, and to O of the species; its sort is unchecked against measurements", "r²SCAN": -0.17, "HSE06": -0.17, "PBEsol": -0.16}, {"member": "bare monoclinic HfO₂(001)", "note": "4f7/2 of surface Hf bonded to 5 O, and to O of the species; its sort is unchecked against measurements", "r²SCAN": -0.09, "HSE06": -0.09, "PBEsol": -0.07}, {"member": "bare amorphous HfO₂", "note": "4f7/2 of surface Hf bonded to 5 O, and to O of the species; its sort is unchecked against measurements", "r²SCAN": -0.1, "HSE06": -0.12, "PBEsol": -0.1}], "agreement": {"margin": 0.1, "all methods": {"on_each_member's_sign": {"agree": 1, "disagree": 0, "too_close_to_tell": 2}, "on_each_pair's_order": {"agree": 0, "disagree": 0, "too_close_to_tell": 3}}, "HSE06 against r²SCAN": {"on_each_member's_sign": {"agree": 1, "disagree": 0, "too_close_to_tell": 2}, "on_each_pair's_order": {"agree": 0, "disagree": 0, "too_close_to_tell": 3}, "mean_difference": -0.00667, "mean_absolute_difference_as_percent_of_the_mean_size": 5.6, "mean_absolute_difference_in_changes_between_members_as_percent_of_their_mean_size": null}, "PBEsol against r²SCAN": {"on_each_member's_sign": {"agree": 1, "disagree": 0, "too_close_to_tell": 2}, "on_each_pair's_order": {"agree": 0, "disagree": 0, "too_close_to_tell": 3}, "mean_difference": 0.01, "mean_absolute_difference_as_percent_of_the_mean_size": 8.3, "mean_absolute_difference_in_changes_between_members_as_percent_of_their_mean_size": null}}}]}